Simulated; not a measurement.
{"formula": "RbBe2F5", "space_group": "C2", "property": "effective masses", "method": {"name": "r²SCAN without spin–orbit coupling or phonons, as the bare bands' conductivity masses, averaged over each edge's carriers at 300 K", "program": "The DFT code and BoltzTraP2 26.3.1", "known_error": "We have no test on bands as narrow as its holes', whose masses depend strongly on the functional, and whose real carriers often hop as small polarons, while in our tests the electrons' masses of 12 semiconductors were 8% off HSE06's."}, "notes": ["A carrier's mass is the harmonic mean over directions.", "The distance to the next band is the least at one k-point, among the states within 0.1 eV of the edge.", "Coordinates of k are in the reciprocal axes of the conventional cell.", "The remaining notes are on the crystal's structure and ground state.", "The gap of a halide in r²SCAN is typically 25 to 35% too narrow, by our tests."], "values": {"electron_mass_mₑ": 0.59, "electron_masses_by_direction_mₑ": {"along c": 0.57, "normal to the bc plane": 0.6, "along b": 0.6}, "electron_density_of_states_mass_mₑ": 0.59, "effective_density_of_conduction_states_at_300_K_per_cm3": 1.1e+19, "conduction_bottom_at": "Γ", "distance_to_the_next_conduction_band_eV": 3.09, "hole_mass_mₑ": 9.5, "hole_masses_by_direction_mₑ": {"at 22° from c": 5.9, "along b": 8.6, "at 12° from [101]": 34}, "hole_density_of_states_mass_mₑ": 15, "effective_density_of_valence_states_at_300_K_per_cm3": 1.4e+21, "valence_top_at": "near k = (0.26, 0, 0.12)", "distance_to_the_next_valence_band_eV": 0.03}, "structure": {"cell": {"a": 8.184, "b": 4.474, "c": 6.157, "beta": 94.76}, "sites": [["Rb", "2a", 0, 0, 0], ["Be", "4c", 0.1657, 0.5839, 0.5885], ["F", "2b", 0, 0.7378, 0.5], ["F", "4c", 0.1622, 0.4804, 0.8179], ["F", "4c", 0.1967, 0.3265, 0.4248]], "relaxed_in": "r²SCAN", "starting_structure": "a calculated one from the Materials Project"}, "ground_state": {"method": "r²SCAN", "program": "dft", "energy_above_hull_meV_per_atom": 0, "magnetic_order": "none"}, "notes_on_the_results": {"notes": ["The valence band comes within 0.02 eV of its top at Γ too.", "The remaining notes are on the crystal's structure and ground state.", "The crystal's relaxation began in space group P1 with 8 atoms in the primitive cell, and ended within 0.03 Å of the higher symmetry of space group C2."]}, "run_times": {"this_property": ["r²SCAN single point with band energies, 5 runs (8 atoms, 90 k-points): from 9 s (bands at 244 k-points) to 13 s (bands at 320 k-points) on 16 vCPUs (AMD EPYC), summing to 49 s.", "r²SCAN single point with band energies (8 atoms, 90 k-points, bands at 1 k-point): 7 s on 4 vCPUs (AMD EPYC).", "BoltzTraP2, band interpolation and Boltzmann transport (8 atoms, 5 bands, 771 irreducible k-points): 20 s on 4 vCPUs (AMD EPYC).", "Together these used 15 vCPU-minutes."]}}